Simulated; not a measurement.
{"step": "CHC(O)CC(CH)O* → CHC(O)CCO* + CH*", "face": "Ir(100)", "about": "Part of a network of reactions for the thermal atomic layer deposition of Ir on itself. The slab was cut from the crystal at rev-vdW-DF2's lattice (a = 3.859 Å), and is 7.7 Å thick, with its lowest 60% of atoms held. In rev-vdW-DF2 its surface energy is 22% above that of the lowest face that was tried, (111). In rev-vdW-DF2's tests of this slab with Cl, CO and an adatom, a finer k-mesh than the energies' moved an energy of adsorption by up to 0.009 eV (0.5%), a wider cell (where the site was the same) by 0.02 eV (0.9%), and more held layers by 0.06 eV (3.3%), where the percentages are of those energies' mean size. This face is as it was cut. A real clean Ir(100) takes on a denser, nearly hexagonal top layer, which many adsorbates undo, and which wasn't calculated.", "method": "Plane-wave PAW DFT in our DFT code. rev-vdW-DF2 made the structures and vibrations, from starts that learned potentials proposed, and r²SCAN+rVV10, optB88-vdW and RPBE are single points on those structures. optB88-vdW is close kin to rev-vdW-DF2, so their agreement shows little, and RPBE has no dispersion, so it binds large fragments too weakly. A star marks what is adsorbed. Each fragment is alone in its cell on a clean face, where a film that grows is crowded and rough. Energies are electronic, with no zero-point energy unless they say so. The slab is Ir80, with its lowest 48 atoms held, in a cell of 1.19 nm² by 25 Å, with a dipole correction. Its k-mesh is 2×2 shifted for structures and 3×3 shifted for energies, which are extrapolated from a Gaussian smearing of 0.2 eV. Each energy had a search for lower electronic states. rev-vdW-DF2's also tested for a magnet, and the other methods have spin only where it found one. Wavenumbers are with the slab held still, so by the reduced mass the stretch of a bond to one of its atoms is too low, by up to about half where that atom is much the lighter. Reactants and products are each at their lowest found, and apart, from runs that aren't among those timed here. Atoms count as bonded within 1.22 times the sum of their covalent radii plus 0.1 Å, and hollows of different stacking aren't told apart.", "search": "The learned potential PET-MAD began 18 scans and 40 guesses with the bonds half made, and refined the lowest, which it also tried at 24 other places. Another learned potential climbed from 32 copies of the lowest tops. DFT tried 1 of the lowest paths, and a lower one may exist. Moves between sites and conformers are taken to be faster than the step. One calculator jumped between all these structures, which is the likely cause of any warning on its trajectory's energy.", "known_errors": ["Against 15 barriers of small molecules on Ru, Rh, Ir and NiAl, derived from measurements (three are those of functionals that match molecular beams, one of them RPBE), the mean absolute error was 0.41 eV (46% of the mean size) in rev-vdW-DF2, 0.50 (55%) in r²SCAN+rVV10, 0.35 (39%) in optB88-vdW and 0.16 (18%) in RPBE. On average rev-vdW-DF2 put the 7 from the gas 0.56 eV (77%) too low, the 5 splittings on the surface 0.29 eV (31%) too low and the 3 recombinations 0.28 eV (22%) too high. In rev-vdW-DF2, 29 differences between them of over 0.2 eV (0.87 on average) were 58% off, and 86% had the right sign. So rev-vdW-DF2 missed our pass mark (0.2 eV and 25%, with differences under 50% off and 85% right in sign). RPBE met it. Trends between faces are barely tested. No measured case had a halogen, a precursor or a large ligand, or was on Mo or a silicide.", "A random 162 steps were searched again on PET-MAD alone, about three times as hard and from another seed. In rev-vdW-DF2 its top was over 0.1 eV lower (about 14% of a typical barrier) in 24, and that much higher in 11. Only 10 of the lower ones were converged saddles that lead to the products, and those were at most 0.5 eV lower.", "As a test of the program alone, VASP made r²SCAN+rVV10 single points on the same structures for 1099 steps of smaller fragments without spin. Its barriers differed from our DFT code's by a mean 0.004 eV (0.6% of their mean size), and by at most 0.03."], "outcome": "The top is a saddle that was converged on DFT's forces, with a negative curvature along its mode. DFT relaxations from its two sides gave the structures before and after it. Those could stop at 0.05 eV/Å, so either may be a shelf and no true minimum.", "top_above_the_reactants_eV": {"rev-vdW-DF2": 0.84, "r²SCAN+rVV10": 0.83, "optB88-vdW": 0.82, "RPBE": 0.84, "range": "0.02 eV, 2% of their mean size (0.02 eV without RPBE)"}, "reaction_energy_eV": {"rev-vdW-DF2": -0.16, "r²SCAN+rVV10": -0.24, "optB88-vdW": -0.07, "RPBE": -0.16, "range": "0.17 eV, 108% of their mean size (0.17 eV without RPBE)", "signs": "agree"}, "rates": {"about": "By transition-state theory, at kT/h over the highest in free energy of the top and the two sides, with no tunnelling, diffusion or count of equivalent paths. Where two fragments meet, a constant is per site, and is to be multiplied by both coverages. The adsorbate's atoms vibrate harmonically on a rigid slab, with imaginary modes and those under 50 cm⁻¹ raised to that, which understates the entropy of what is loosely bound.", "°C": [200, 300, 400], "forward": {"rev-vdW-DF2_zero_point_change_to_the_top_eV": -0.07, "rev-vdW-DF2_prefactor_over_the_top_at_300_°C_per_s": "1.7e+13", "log10_rate_constant_per_s": {"rev-vdW-DF2": [5.0, 6.5, 7.6], "r²SCAN+rVV10": [5.1, 6.6, 7.6], "optB88-vdW": [5.2, 6.7, 7.7], "RPBE": [4.9, 6.5, 7.5], "range": [0.3, 0.2, 0.2], "range_without_RPBE": [0.2, 0.2, 0.1]}}, "backward": {"rev-vdW-DF2_zero_point_change_to_the_top_eV": 0.02, "rev-vdW-DF2_prefactor_over_the_top_at_300_°C_per_s": "6.8e+12", "log10_rate_constant_per_s": {"rev-vdW-DF2": [2.0, 3.9, 5.2], "r²SCAN+rVV10": [1.2, 3.3, 4.7], "optB88-vdW": [3.1, 4.8, 6.0], "RPBE": [2.0, 3.9, 5.2], "range": [1.9, 1.5, 1.3], "range_without_RPBE": [1.9, 1.5, 1.3]}}}, "in_rev-vdW-DF2": {"apart": {"CHC(O)CC(CH)O*": "C to 2 Ir (×3)", "CH*": "C to 4 Ir", "CHC(O)CCO*": "C to 2 Ir (×2); C to 1 Ir"}, "along_the_path": {"before": {"eV_against_the_top_on_the_structures_mesh": -0.85, "parting_C1–C3_Å": 1.51, "bonded": "C to 2 Ir (×3)"}, "top": {"eV_against_the_top_on_the_structures_mesh": 0.0, "parting_C1–C3_Å": 2.19, "bonded": "C to 2 Ir (×3)"}, "after": {"eV_against_the_top_on_the_structures_mesh": -0.94, "parting_C1–C3_Å": 3.45, "bonded": "C to 4 Ir; C to 2 Ir (×2)"}}, "at_the_top": {"bonds_to_the_slab_Å": {"C1–Ir(s)": [1.96, 1.96], "C5–Ir(s)": [2.08, 2.09], "C7–Ir(s)": [2.08, 2.08]}, "own_bonds_Å": {"C1–H2": 1.1, "C3–O4": 1.17, "C3–C5": 1.43, "C5–C6": 1.55, "C6–C7": 1.5, "C7–H8": 1.1, "C6–O9": 1.21}, "bader_charge_e": -0.72, "bader_charges_e": {"C1": -0.39, "H2": 0.11, "C3": 1.02, "O4": -1.0, "C5": -0.2, "C6": 0.99, "C7": -0.27, "H8": 0.07, "O9": -1.05}, "work_function_eV": {"clean": 5.81, "with_it": 6.04}, "d_band_centre_of_the_bonded_atoms_when_clean_eV": -2.02, "largest_move_of_a_slab_atom_Å": 0.12, "wavenumbers_cm-1": "374i 40 57 123 246 274 332 340 379 399 496 513 539 657 687 699 812 818 823 845 1000 1047 1151 1653 1912 2991 3014", "structure_Å": "C1 0.00 0.00 1.42; H2 0.00 0.56 2.36; C3 0.03 -1.92 2.47; O4 0.07 -1.59 3.59; C5 0.00 -3.06 1.61; C6 -0.01 -4.36 2.43; C7 0.00 -5.63 1.63; H8 0.00 -6.49 2.31; O9 -0.01 -4.37 3.64; Ir(s) -1.41 -0.31 0.10; Ir(s) 1.41 -0.31 0.10; Ir(s) -1.39 -3.04 0.06; Ir(s) 1.40 -3.04 0.05; Ir(s) -1.36 -5.79 0.06; Ir(s) 1.36 -5.79 0.06"}}, "run_times": ["a search for a fragment's poses with the learned potential PET-MAD (89 atoms): 1,028 s on 16 vCPUs (Intel Xeon).", "a search for a step's saddles with the learned potential PET-MAD (89 atoms): 1,269 s on 16 vCPUs (AMD EPYC).", "rev-vdW-DF2 search for a saddle and its ends in our DFT code, with the learned potential PET-MAD choosing the steps (89 atoms): 525 s on 16 vCPUs (AMD EPYC).", "rev-vdW-DF2 relaxation of a slab in our DFT code (80 atoms): 58 s on 16 vCPUs (Intel Xeon).", "rev-vdW-DF2 single point on a slab in our DFT code, with a search for lower electronic states, 3 runs (80 to 89 atoms): 29 to 1,379 s each on 16 vCPUs (AMD EPYC, Intel Xeon).", "r²SCAN+rVV10 single point on a slab in our DFT code, with a search for lower electronic states, 2 runs (80 to 89 atoms): 193 to 379 s each on 16 vCPUs (AMD EPYC).", "optB88-vdW single point on a slab in our DFT code, with a search for lower electronic states, 2 runs (80 to 89 atoms): 49 to 108 s each on 16 vCPUs (AMD EPYC, Intel Xeon).", "RPBE single point on a slab in our DFT code, with a search for lower electronic states, 2 runs (80 to 89 atoms): 53 to 56 s each on 16 vCPUs (AMD EPYC).", "searches for saddles and their ends with a learned potential, and not DFT (89 atoms): 15 s on one shared H100.", "rev-vdW-DF2 force constants of an adsorbate by finite differences in our DFT code, 2 runs (89 atoms): 934 to 937 s each on 16 vCPUs (Intel Xeon)."]}